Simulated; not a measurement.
{"formula": "La3InO6", "space_group": "Cmc2_1", "property": "point defect", "of": {"defect": "N on O's site", "site": ["O", "4a", 0, 0.4681, 0.734]}, "method": {"name": "HSE06 supercell at one k-point, with the atoms held where r²SCAN left them after a search in PBEsol, and corrected for its size", "program": "VASP 6.6.1, with our DFT code for the band gap and the permittivities, and pydefect 0.10.1 for the correction", "known_error": "Only two deep acceptors' levels were checked, which were 0.06 and 0.13 eV deeper than measured."}, "notes": ["The remaining notes are on the crystal's structure and ground state.", "The gap in r²SCAN is typically 20 to 30% too narrow, by our tests."], "caution": "Some of these results are doubtful; see the notes after them.", "structure": {"cell": {"a": 9.466, "b": 11.902, "c": 5.842}, "sites": [["La", "4a", 0, 0.1034, 0], ["La", "8b", 0.1958, 0.3934, 0.0432], ["In", "4a", 0, 0.314, 0.5678], ["O", "4a", 0, 0.2823, 0.2256], ["O", "4a", 0, 0.4681, 0.734], ["O", "8b", 0.1594, 0.0135, 0.2732], ["O", "8b", 0.1595, 0.2365, 0.7569]], "relaxed_in": "r²SCAN", "starting_structure": "a calculated one from the Alexandria database"}, "values": {"host_band_gap_eV": 4.28, "stable_charges": [3, 2, 1, 0, -1], "further_charges_may_be_stable": true, "transition_levels": [{"charges": "+3/+2", "above_valence_band_eV": 1.11, "below_conduction_band_eV": 3.17}, {"charges": "+2/+1", "above_valence_band_eV": 1.59, "below_conduction_band_eV": 2.69}, {"charges": "+1/0", "above_valence_band_eV": 2.11, "below_conduction_band_eV": 2.17}, {"charges": "0/-1", "above_valence_band_eV": 2.13, "below_conduction_band_eV": 2.14}]}, "ground_state": {"method": "r²SCAN", "program": "our DFT code", "energy_above_hull_meV_per_atom": 29, "magnetic_order": "none"}, "notes_on_the_results": {"notes": ["Charges from +3 to −1 were calculated, in a supercell of 60 atoms whose images lie 9.6 Å apart. There, at one mean-value k-point, away from Γ, VASP relaxed 20 defect structures with PBEsol, and then, with r²SCAN, the best at each charge that the defect held. A relaxation stops, often at its first step in the second functional, once it is predicted to gain under 4 meV more in the first or 8 meV in the second, and that gain is counted. One that runs out of steps may have up to 50 meV left. The size correction (after Kumagai and Oba) uses a static permittivity of 17.3 to 18.4 by axis. Of three sites it is on the one that is lowest at a charge of −1, by 0.17 and 0.87 eV in PBEsol. Its other charges were started only there, and on another site its levels may differ. Of the four sites that O has, only three were calculated.", "VASP then ran HSE06 on five of the defect's structures and on the perfect cell, with the atoms held. Those are the states that were stable in r²SCAN or might become so, and the hybrid hasn't tested any other charge. The valence-band top is the perfect cell's highest level, moved by r²SCAN's step from its k-point to the true top, and the gap of 4.3 eV is HSE06's by our DFT code.", "As the Fermi level rises through the gap, the defect's charge goes from +3 to +2, then +1, then 0, then −1. (+3/+2) lies 1.11 eV above the valence-band top and 3.17 eV below the conduction-band bottom. (+2/+1) lies 1.59 eV above the valence-band top and 2.69 eV below the conduction-band bottom. (+1/0) lies 2.11 eV above the valence-band top and 2.17 eV below the conduction-band bottom. (0/−1) lies 2.13 eV above the valence-band top and 2.14 eV below the conduction-band bottom.", "Counting from the valence-band top, the study from r²SCAN's energies, in the same gap, has (+3/+2) at 1.12 eV; (+2/+1) at 1.55 eV; (+1/0) at 1.78 eV; (0/−1) at 2.11 eV.", "At a charge of −1, it has 1 In at 2.11 Å and 4 La at 2.65 to 2.70 Å, where O had 1 In at 2.08 Å and 4 La at 2.73 Å. At a charge of 0, with one unpaired electron and 80% of the atoms' spin on one N, it has 1 In at 2.14 Å and 4 La at 2.71 to 2.84 Å, where O had 1 In at 2.08 Å and 4 La at 2.73 Å. At a charge of +1, it has 1 O at 1.52 Å, 1 In at 2.19 Å and 4 La at 2.62 to 2.94 Å, where O had 1 In at 2.08 Å and 4 La at 2.73 Å, and one O atom has moved 1.5 Å towards the defect's site. At a charge of +2, with one unpaired electron and 89% of the atoms' spin on one N and one O, it has 1 O at 1.37 Å and 2 La at 2.69 to 2.72 Å, where O had 1 In at 2.08 Å and 4 La at 2.73 Å (of which 2 La are now 3.00 to 3.05 Å away and 1 In is now 2.29 Å away), and one O atom has moved 1.6 Å towards the defect's site. At a charge of +3, with two unpaired electrons and 89% of the atoms' spin on one N and one O, it has 1 O at 1.29 Å and 2 La at 2.75 to 2.81 Å, where O had 1 In at 2.08 Å and 4 La at 2.73 Å (of which 2 La are now 4.03 to 4.07 Å away and 1 In is now 2.42 Å away), and lies 1.6 Å off the site.", "At a charge of +3, HSE06 leaves a force of 1.9 eV/Å, net of any in the perfect cell, on an atom, so that state might gain up to some tenths of an eV by relaxing.", "No charge more positive than +3 was calculated, though it may reach one, so a level may be missing. Each charge's spin was chosen at a k-point that splits degenerate levels, and in PBEsol unless another came close there, so a higher one may be the true one. Only the nearest neighbours are listed, so longer bonds may be left out.", "The charge 0 is stable by only 0.01 eV, which is within this method's error, so it may not be stable at all. HSE06 often makes so wide a gap too narrow, by a few tenths of an eV or, in the widest, by over 2 eV, so levels may lie further from one edge or both than is given, and one just inside the true gap may be missed."]}, "run_times": {"this_property": ["Our DFT code, r²SCAN single point (20 atoms, 32 k-points): 20 s on 4 vCPUs (Intel Xeon Platinum 8488C).", "Our DFT code, HSE06 single point with band energies (20 atoms, 16 k-points, bands at 2 k-points): 47 s on 16 vCPUs (AMD EPYC 9R45).", "Our DFT code, r²SCAN single point with band energies (20 atoms, 54 k-points, bands at 4 k-points): 64 s on 4 vCPUs (AMD EPYC 7R43).", "Our DFT code, r²SCAN DFPT Γ-point phonons, permittivity and Born charges with their ground state (20 atoms, 32 k-points, further k-points of its own for the field's response): 1.7 min on 16 vCPUs (AMD EPYC).", "pydefect, finite-size charge corrections, 25 runs: 2 to 5 s each on 4 vCPUs, summing to 74 s.", "Its runs, timed or not, include those on the perfect crystal, and the semilocal search for the defect's structures."]}}